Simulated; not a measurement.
{"formula": "Bi5O7I", "space_group": "C2/m", "property": "band gap", "method": {"name": "HSE06, without phonons or spin–orbit coupling, but for the values that name the coupling", "program": "dft", "known_error": "In our tests on 56 compounds of Tl, Pb or Bi, HSE06 without spin–orbit coupling missed the measured gap by 0.5 eV on average, and was usually too wide."}, "notes": ["HSE06's band edges were sought on its k-mesh, at points where the ground state's bands lie at or near their edges, and where its own levels pointed to a narrower gap. So a place that symmetry doesn't fix is usually taken from those bands, and is only rough.", "The change that spin–orbit coupling makes to the gap is from HSE06 made self-consistent with it.", "HSE06's band edges weren't searched for again with the coupling, so its gap with that may really be narrower.", "In our tests on 16 gaps under 4 eV, HSE06 with the coupling was 0.2 eV narrower than measured on average, and it can be 1 eV narrower in an ionic crystal.", "Coordinates of k are in the reciprocal axes of the conventional cell."], "caution": "The crystal's structure or ground state is in some doubt; see the notes after the results.", "structure": {"cell": {"a": 18.27, "b": 4.237, "c": 13.215, "beta": 107.83}, "sites": [["Bi", "4i", 0.0271, 0, 0.3598], ["Bi", "4i", 0.0986, 0, 0.1237], ["Bi", "4i", 0.2433, 0, 0.8707], ["Bi", "4i", 0.2952, 0, 0.6334], ["Bi", "4i", 0.3793, 0, 0.4125], ["O", "4i", 0.0914, 0, 0.5222], ["O", "4i", 0.1217, 0, 0.2939], ["O", "4i", 0.1991, 0, 0.7067], ["O", "4i", 0.2135, 0, 0.1205], ["O", "4i", 0.2714, 0, 0.4373], ["O", "4i", 0.3549, 0, 0.8349], ["O", "4i", 0.4352, 0, 0.5907], ["I", "4i", 0.4243, 0, 0.1233]], "relaxed_in": "r²SCAN+rVV10", "starting_structure": "a calculated one from the Materials Project"}, "values": {"band_gap_eV": 3.79, "gap_type": "indirect", "valence_top_at": "near k = (0, 0.4, 0)", "conduction_bottom_at": "Γ", "least_direct_gap_eV": 3.82, "least_direct_gap_at": "Γ", "band_gap_with_spin_orbit_eV": 3.19, "least_direct_gap_with_spin_orbit_eV": 3.25}, "measured": ["Measured on Bi5O7I (orthorhombic, Ibca): band gap 2.59 eV (powder, UV-Vis diffuse reflectance)."], "ground_state": {"method": "r²SCAN+rVV10", "program": "dft", "energy_above_hull_meV_per_atom": 12, "band_gap_eV": 3.13, "band_gap_with_spin_orbit_eV": 2.68, "magnetic_order": "none"}, "notes_on_the_results": {"notes": ["The remaining notes are on the crystal's structure and ground state.", "The crystal lies 12 meV per atom above another structure of this formula, a measured one (COD 8104133) in space group Ibca.", "The ground state's band edges weren't searched for again with spin–orbit coupling, so its gap with that may be too wide."]}, "run_times": {"this_property": ["HSE06 single point with band energies, 2 runs (26 atoms): 29 s (10 k-points, bands at 2 k-points) and 35 s (15 k-points, bands at 8 k-points) on 16 vCPUs (AMD EPYC).", "HSE06+SOC single point with band energies (26 atoms, 10 k-points, bands at 2 k-points): 2.0 min on 32 vCPUs (AMD EPYC).", "Together these used 82 vCPU-minutes."]}}